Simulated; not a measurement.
{"formula": "MnAsO4", "space_group": "Pnma", "property": "relaxed structure and formation energy", "method": {"name": "r²SCAN+U (U = 1.7 eV on Mn)", "program": "dft", "known_error": "On oxides and halides with a U in our tests, it missed measured formation enthalpies by 0.03 eV per atom and volumes by 1% on average. Its competing phases and elements may have used any of our builds. Put on one zero, their energies agreed within 0.13 meV per atom in nine of ten, but about one magnetic run in fifty ended in another state."}, "notes": ["A learned potential took the relaxation's first steps, and DFT finished it. No distortion of lower symmetry was looked for, except any that an order of spins or orbitals brings, so the crystal may be unstable against one.", "The hull is built from a list of measured and predicted phases of these elements, in the same method. Most of those were relaxed by a learned potential and then loosely by DFT, which in a few left the potential's cell as it was.", "The energies of the metals with a U, and of O₂, F₂ and Cl₂, each have a shift that is fitted to measured formation enthalpies.", "A label such as O1 counts that element's sites, in the structure's order.", "The formation energy is relative to Mn's fitted energy, black As (not its usual form) and O₂'s fitted energy.", "In our tests on oxides, the gap in r²SCAN with a U missed measured ones by 0.5 eV on average, and was about as often too wide as too narrow.", "r²SCAN+U can choose the wrong magnetic order, or give one to a crystal that really has none."], "caution": "Some of these results are doubtful; see the notes after them.", "structure": {"cell": {"a": 10.073, "b": 6.033, "c": 4.958}, "sites": [["Mn", "4c", 0.2197, 0.25, 0.0719], ["As", "4c", 0.4043, 0.25, 0.5899], ["O", "4c", 0.0683, 0.25, 0.8505], ["O", "4c", 0.3823, 0.25, 0.2538], ["O", "8d", 0.1727, 0.5369, 0.2505]], "relaxed_in": "r²SCAN+U (U = 1.7 eV on Mn)", "before_relaxation": {"source": "a calculated one from the Alexandria database", "space_group": "Pnma", "cell": {"a": 10.286, "b": 6.145, "c": 5.073}, "sites": [["Mn", "4c", 0.2179, 0.25, 0.0702], ["As", "4c", 0.402, 0.25, 0.5831], ["O", "4c", 0.0656, 0.25, 0.8538], ["O", "4c", 0.3815, 0.25, 0.2477], ["O", "8d", 0.175, 0.5378, 0.245]]}}, "values": {"formation_energy_eV_per_atom": -1.656, "energy_above_hull_meV_per_atom": 36, "band_gap_eV": 1.49, "gap_is_direct": false, "least_direct_gap_eV": 1.53, "density_g_per_cm3": 4.27, "volume_Å3_per_atom": 12.55, "magnetic_order": "antiferromagnetic", "kind_of_order_is_decided_in_this_method": true, "net_moment_μB_per_formula_unit": 0.0, "dimensions_of_bonding": 3, "is_polar": false, "nearest_neighbours_Å": {"As–O": 1.68, "Mn–O": 1.87}, "neighbours": {"Mn": "6 O (4 at 1.87 to 2.00 and 2 at 2.32 Å) [MnO₆ octahedron, uneven bonds, angles 67 to 120°]", "As": "4 O (2 at 1.68 and 2 at 1.70 Å) [AsO₄ tetrahedron, angles 98 to 114°]", "O1": "1 As at 1.68 Å and 1 Mn at 1.88 Å (As–O–Mn 134°)", "O2": "1 As at 1.68 Å and 1 Mn at 1.87 Å (As–O–Mn 126°)", "O3": "1 As at 1.70 Å and 2 Mn at 2.00 and 2.32 Å"}, "shortest_distances_of_other_pairs_Å": {"Mn–Mn": 3.95}, "lowest_mixture_of_other_formulas": [{"formula": "MnAs2O6", "space_group": "P-31m", "share_of_atoms": 0.75, "formation_energy_eV_per_atom": -1.639, "structure_is_from": "the Materials Project"}, {"formula": "MnO2", "space_group": "P4_2/mnm", "share_of_atoms": 0.25, "formation_energy_eV_per_atom": -1.836, "structure_is_from": "the Materials Project"}], "energy_above_that_mixture_meV_per_atom": 32}, "measured": ["Measured on MnAsO4 (P21/c): volume 11.89 Å³/atom (293 K, diffraction)."], "notes_on_the_results": {"notes": ["Through its 6 O, Mn shares an edge with 1 As, and corners with 4 Mn (Mn–O–Mn 132°) and 4 As. Through its 4 O, As shares an edge with 1 Mn, and corners with 4 Mn.", "The crystal lies 36 meV per atom above another structure of this formula, a measured one (COD 4344916) in space group P2_1/c. That structure has a formation energy of −1.692 eV per atom and 12.0 Å³ per atom, and is listed with 24 atoms in its primitive cell. On its own mesh of k-points, that structure's gap is 1.4 eV in r²SCAN+U (a full calculation may find another magnetic order, and a gap that differs by about 1 eV).", "In rougher runs, whose k-points may differ, another magnetic order lies only 2.0 meV per Mn above the one that is given, and has a gap in r²SCAN+U that is about 0.6 eV narrower.", "Occupations of the d shells' natural orbitals, out of 1 for each spin, with U = 1.7 eV on Mn: Mn, majority 0.99 × 4, 0.43 and minority 0.23, 0.12, 0.09, 0.07, 0.06.", "The electrons with a U may settle in several states, and this is the lowest that a search found in this cell.", "The band gap is indirect, from a point near k = (0, 0, 0.33) to Γ. The least direct gap lies at Γ. Here k is in the reciprocal axes of the conventional cell."]}, "run_times": {"relaxation_and_ground_state": ["The learned potential PET-OMat, first guess at the structure, which DFT may not use (24 atoms): 10 s on 4 vCPUs (Intel Xeon).", "r²SCAN+U single point, 4 runs (24 atoms, spin-polarised): from 17 s (16 k-points, light settings) to 27 s (36 k-points) on 4 vCPUs (AMD EPYC), summing to 86 s.", "r²SCAN+U single point, 18 runs (spin-polarised): from 9 s (24 atoms, 64 k-points, light settings) to 29 s (48 atoms, 36 k-points, light settings) on 16 vCPUs, summing to 5.2 min.", "r²SCAN+U search for the lowest filling of the orbitals, 2 runs (24 atoms, 8 k-points, spin-polarised, light settings): 16 to 38 s each on 4 vCPUs (AMD EPYC).", "r²SCAN+U relaxation (24 atoms, 72 k-points, spin-polarised, 8 steps): 30 s on 16 vCPUs (AMD EPYC).", "r²SCAN+U single point with band energies, 2 runs (24 atoms, 120 k-points, spin-polarised): 27 s (bands at 11 k-points) and 43 s (bands at 73 k-points) on 16 vCPUs (AMD EPYC).", "Together these used 2.0 vCPU-hours."]}}